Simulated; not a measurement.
{"material": "amorphous Nb₄₈Hf₃₀Ta₁₄Ti₈ oxide", "nominal_atomic_percent": {"Hf": 9.06, "Nb": 14.5, "O": 69.79, "Ta": 4.23, "Ti": 2.42}, "how_its_cells_were_made": "The learned potential PET-MAD-S 1.6 cooled 6 melts of about 98 atoms (starting temperature 4000 to 4500 K) at 88 to 99 K/ps, with its pressure corrected to DFT's, to 45% of their starting temperature, and then to 300 K in a few ps. VASP, in r²SCAN+rVV10 without spin, then relaxed each glass's atoms and volume at 0 K. Springs kept the hot anions from pairing. So fast a quench leaves more disorder than a real glass has, and the composition may really crystallise or unmix.", "cell": "Number 3 of 6. One cell's values scatter about the glass's.", "atoms_in_the_cell": {"Hf": 9, "Nb": 15, "O": 72, "Ta": 5, "Ti": 2}, "structure": {"method": "A learned potential's quench, last relaxed in r²SCAN+rVV10 by our DFT code.", "cubic_cell_side_angstrom": 11.435, "positions_angstrom": {"Hf": [[5.89, 5.78, 0.46], [7.88, 2.18, 0.81], [10.64, 10.48, 8.57], [7.16, 10.63, 6.64], [6.11, 2.51, 6.65], [3.75, 6.4, 8.5], [5.67, 11.4, 9.56], [9.89, 9.18, 5.75], [0.75, 0.21, 3.12]], "Nb": [[9.7, 1.78, 7.53], [0.12, 3.26, 5.58], [6.69, 8.03, 4.73], [9.95, 6.36, 4.42], [9.66, 7.16, 9.16], [9.3, 5.49, 1.11], [5.16, 2.2, 3.65], [1.13, 11.22, 6.11], [3.06, 4.58, 5.53], [4.83, 2.06, 0.43], [1.36, 8.13, 10.68], [2.13, 3.31, 2.57], [4.17, 7.21, 3.31], [7.69, 4.29, 9.06], [8.96, 0.6, 4.44]], "O": [[7.41, 0.97, 5.52], [7.9, 8.67, 6.22], [2.18, 11.0, 4.42], [4.75, 9.54, 9.25], [10.85, 3.24, 7.45], [4.68, 5.9, 2.02], [8.19, 8.04, 10.1], [4.39, 5.45, 10.38], [3.75, 3.58, 3.82], [10.84, 10.5, 2.18], [0.1, 7.37, 9.46], [9.73, 0.83, 9.11], [1.56, 4.05, 6.55], [6.7, 10.08, 10.95], [0.21, 9.67, 6.71], [1.33, 4.09, 4.09], [8.11, 2.78, 7.45], [6.21, 1.67, 2.06], [10.94, 11.05, 4.73], [4.74, 0.99, 4.94], [3.66, 0.33, 9.23], [9.85, 6.06, 10.9], [1.83, 4.37, 1.1], [0.26, 0.7, 7.49], [2.98, 6.05, 4.11], [10.58, 8.34, 3.94], [8.86, 8.82, 1.43], [3.65, 2.07, 2.03], [10.0, 9.89, 10.38], [9.97, 1.94, 5.51], [0.33, 8.36, 0.76], [6.03, 8.31, 3.05], [2.72, 8.02, 8.81], [10.33, 4.55, 4.79], [4.5, 0.09, 0.22], [7.01, 10.02, 8.54], [1.99, 10.93, 1.73], [7.62, 6.1, 1.43], [7.06, 5.55, 10.19], [2.74, 10.56, 6.97], [3.54, 8.73, 4.49], [5.41, 6.8, 5.02], [10.38, 6.36, 2.42], [2.8, 9.48, 10.95], [6.34, 3.18, 4.64], [1.03, 1.65, 5.05], [0.84, 2.03, 2.33], [9.25, 11.06, 6.87], [3.49, 2.92, 10.88], [8.76, 1.41, 2.86], [8.63, 0.37, 0.47], [6.06, 3.87, 8.2], [2.2, 4.97, 9.08], [4.5, 10.69, 2.87], [2.19, 6.6, 11.23], [8.15, 6.7, 4.32], [8.5, 10.2, 4.4], [5.96, 3.66, 0.61], [8.3, 3.12, 10.33], [3.45, 8.36, 1.9], [1.04, 10.02, 9.34], [5.99, 0.76, 7.68], [10.34, 7.13, 6.02], [9.75, 8.69, 8.02], [8.99, 5.66, 8.29], [5.59, 7.69, 11.2], [4.27, 3.4, 6.33], [5.62, 7.16, 8.38], [5.73, 9.79, 5.47], [3.47, 6.01, 6.65], [6.34, 1.49, 10.74], [9.15, 3.67, 1.36]], "Ta": [[3.55, 10.15, 1.26], [2.73, 4.73, 10.78], [2.92, 10.11, 8.87], [8.52, 10.02, 0.02], [6.31, 8.35, 9.63]], "Ti": [[10.55, 8.77, 2.13], [4.07, 10.38, 4.59]]}}, "density": {"method": "The volume that VASP's r²SCAN+rVV10 gave after the learned potential's quench.", "known_error": "It was 4% from the measured density (root mean square) in 45 oxide glasses and dense films.", "g_per_cm3": 5.72}, "thermal_conductivity": {"method": "Calculated by the harmonic theory of Allen and Feldman, in r²SCAN+rVV10 without spin, by our plane-wave PAW DFT code. That relaxed the cell's atoms again at its volume, to 0.003 eV/Å, and found its force constants by perturbation theory, at 500 eV and Γ. They were interpolated to 4×4×4 wavevectors, with the long-ranged forces of the Born charges. A mode's diffusivity sums its couplings to the others by the heat flux, and we gave that sum's delta function a Gaussian's standard deviation of 1.1 meV, which is four spacings of the lower half of the modes. The modes have Bose–Einstein statistics, and the structure is frozen at every temperature. Anharmonicity, the long free paths of sound waves, any electrons' heat and a film's interfaces are left out.", "known_error": "It usually reads low, and it failed its check on films. For about 55 bulk oxide glasses at room temperature, it gave a median 0.8 of the measured value, and 0.65 to 1.1 for eight in ten. About a quarter of those were measured as diffusivities, which we multiplied by our own heat capacities. For 19 oxide and nitride films the median was 0.8 too, but that range was 0.5 to 1.6, and it predicted the changes between one laboratory's films no better than assuming none. In–Zn and In–Ga–Zn oxides read 0.45 to 0.75, and no oxide of Hf or Zr could be checked. Other temperatures are nearly unchecked, and the cold values can be much lower still, as Si₃N₄'s was at 100 K.", "at_300_k_w_per_m_k": 0.615, "along_x_y_and_z_at_300_k_w_per_m_k": [0.618, 0.664, 0.561], "by_temperature_w_per_m_k": {"100 K": 0.317, "150 K": 0.428, "200 K": 0.509, "250 K": 0.57, "300 K": 0.615, "400 K": 0.673, "500 K": 0.708, "600 K": 0.729}}, "dielectric_response": {"method": "Perturbation theory in r²SCAN+rVV10 by our DFT code, on a shifted 2×2×2 mesh, with the ions' part from the harmonic modes at Γ. One soft mode can dominate that part in a cell.", "known_error": "These weren't themselves checked against measurements. In 356 oxide cells both constants were a median 2% above those of a method in VASP, whose static constant erred by about 25% against measured oxides. That one was 1.6 to 1.8 times too high for five of nine films with much La or Zr, and only 0.4 to 0.6 of the four highest measured constants, those of Nb₂O₅, SrTa₂O₆, LaLuO₃ and a bismuth borate.", "electronic_dielectric_constant": 4.13, "static_dielectric_constant": 16.6, "mean_born_charges_e": {"Hf": 5.2, "Nb": 5.64, "O": -2.36, "Ta": 5.89, "Ti": 4.65}}, "run_times": ["r²SCAN+rVV10 relaxation, perturbation theory with a field and Allen–Feldman sums in our DFT code (103 atoms): 676 s on 16 vCPUs (AMD EPYC)."]}